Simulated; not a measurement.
{"formula": "K6Au2ICl3", "space_group": "C2/m", "property": "electric field gradients and quadrupole couplings", "method": {"name": "r²SCAN+rVV10", "program": "dft", "known_error": "These runs use's own PAW data, which differ from the ground state's."}, "notes": ["The gradients are for atoms at rest. Vzz is the tensor's principal value of largest size. A coupling is the size of eQVzz/h, for the isotope's tabulated quadrupole moment Q (Stone, IAEA, INDC(NDS)-0833, 2021). A site's number counts its element's sites in the structure's order.", "Spin–orbit coupling is left out, which can move the gradients at and beside Au and I. In our tests it moved some heavy elements' by next to nothing, and Bi's in Bi₂Se₃ by over half.", "The remaining notes are on the crystal's structure and ground state.", "In our tests on compounds of Rh, Ir, Pd, Pt or Au with oxygen or a halogen, the gap in r²SCAN+rVV10 was typically 30 to 50% narrower than HSE06's, which may itself be too wide."], "structure": {"cell": {"a": 20.103, "b": 4.547, "c": 9.241, "beta": 104.91}, "sites": [["K", "4i", 0.1629, 0, 0.5952], ["K", "4i", 0.1745, 0, 0.0798], ["K", "4i", 0.4973, 0, 0.2704], ["Au", "4i", 0.3311, 0, 0.6599], ["I", "2a", 0, 0, 0], ["Cl", "2c", 0, 0, 0.5], ["Cl", "4i", 0.3345, 0, 0.1656]], "relaxed_in": "r²SCAN+rVV10", "starting_structure": "a calculated one from the Alexandria database"}, "values": {"sites": {"K1": {"Vzz_1e21_V_per_m2": -0.26, "asymmetry": 0.69, "isotope": "39K", "quadrupole_coupling_size_MHz": 0.38, "highest_NQR_line_MHz": 0.204}, "K2": {"Vzz_1e21_V_per_m2": -0.57, "asymmetry": 0.35, "isotope": "39K", "quadrupole_coupling_size_MHz": 0.838, "highest_NQR_line_MHz": 0.427}, "K3": {"Vzz_1e21_V_per_m2": 0.51, "asymmetry": 0.16, "isotope": "39K", "quadrupole_coupling_size_MHz": 0.745, "highest_NQR_line_MHz": 0.374}, "Au": {"Vzz_1e21_V_per_m2": 4.14, "asymmetry": 0.23, "Vzz_axis": "at 49° to its shortest bond (to K)", "isotope": "197Au", "quadrupole_coupling_size_MHz": 54.8, "highest_NQR_line_MHz": 27.6}, "I": {"Vzz_1e21_V_per_m2": -3.7, "asymmetry": 0.56, "isotope": "127I", "quadrupole_coupling_size_MHz": 61.6, "highest_NQR_line_MHz": 17.5}, "Cl1": {"Vzz_1e21_V_per_m2": -0.74, "asymmetry": 0.03, "isotope": "35Cl", "quadrupole_coupling_size_MHz": 1.45, "highest_NQR_line_MHz": 0.727}, "Cl2": {"Vzz_1e21_V_per_m2": -0.67, "asymmetry": 0.18, "isotope": "35Cl", "quadrupole_coupling_size_MHz": 1.32, "highest_NQR_line_MHz": 0.661}}}, "ground_state": {"method": "r²SCAN+rVV10", "program": "dft", "energy_above_hull_meV_per_atom": 59, "magnetic_order": "none"}, "notes_on_the_results": {"notes": ["By Löwdin's projections in the DFT code, Au's d orbitals hold 9.96 electrons, and dxy + dx²−y² − (dxz + dyz)/2 − dz² is 0.00, with z along the axis of Vzz. These counts move charge from anions to cations, so they compare only between sites with like neighbours, and to about 0.03 electron. A positive imbalance makes Vzz more positive, but uneven p orbitals, which aren't counted, often outweigh it.", "The gradient at Au is less sure than the known error says. Those of linear gold(I) were 11 to 38% too small, and those of square-planar gold(III) up to 1.9 mm/s off, most of all where the measured one is near zero."]}, "run_times": {"this_property": ["r²SCAN+rVV10 single point with electric field gradients (12 atoms, 96 k-points): 18 s on 4 vCPUs (Intel Xeon).", "r²SCAN+rVV10 single point (12 atoms, 96 k-points): 22 s on 16 vCPUs (Intel Xeon).", "Together these used 7.1 vCPU-minutes."]}}